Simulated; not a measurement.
{"formula": "Tl3GaBr6", "space_group": "Cmc2_1", "property": "orbital make-up of the electronic states", "method": {"name": "r²SCAN+rVV10, with Löwdin's projections of the states", "program": "our DFT code", "known_error": "In our tests on 61 crystals, our DFT code and VASP agreed within 0.05 eV on a centre and 1 point on a share nine times in ten, but another choice of orbitals often changes a share by 10 to 60% of itself, and typically moves a centre by 0.1 eV, or by 0.3 for an early metal's d and 0.7 for a metal's p."}, "notes": ["Our DFT code projects the states on free atoms' orbitals, made orthogonal by Löwdin's method, and our own script averages over energy, so counts and shares are approximate.", "A shell's centre is the mean energy of the middle 80% of its filled states, over all its element's atoms, and its marks are the means around their 10% and 90% points. Its count includes its share of the bonds, so a formally empty shell has one too.", "Energies are from the valence-band top, and states are counted down to −17 eV. A shell may have gaps between its marks, so its centre is a mean and needn't be a level. Weight in a distant band can pull a mark far out, and the centre too.", "The shares of the highest filled and the lowest empty state are means over any states that are degenerate with them. Those within 0.3 eV can differ, since a flatter band nearby can outweigh that state.", "The rest of the states lies in shells that aren't named, such as most elements' outer s, or in no orbital, as between the atoms.", "These states are calculated without spin–orbit coupling, which would split Br 4p and Tl 6p.", "The remaining notes are on the crystal's structure and ground state.", "Without spin–orbit coupling, the gap in r²SCAN+rVV10 of a halide of Tl or Pb is typically about 10% too narrow."], "caution": "The crystal's structure or ground state is in some doubt; see the notes after the results.", "structure": {"cell": {"a": 11.559, "b": 16.328, "c": 7.741}, "sites": [["Tl", "4a", 0, 0.0983, 0], ["Tl", "8b", 0.1763, 0.4063, 0.0327], ["Ga", "4a", 0, 0.292, 0.5949], ["Br", "4a", 0, 0.2609, 0.3027], ["Br", "4a", 0, 0.4354, 0.6352], ["Br", "8b", 0.1668, 0.2427, 0.7311], ["Br", "8b", 0.1706, 0.0116, 0.2714]], "relaxed_in": "r²SCAN+rVV10", "starting_structure": "a calculated one from the Alexandria database"}, "values": {"filled_shells": {"Tl 6s": {"electrons_per_atom": 1.9, "centre_eV": -3.32, "lower_mark_eV": -4.7, "upper_mark_eV": -0.2}, "Tl 6p": {"electrons_per_atom": 0.8, "centre_eV": null, "lower_mark_eV": null, "upper_mark_eV": -0.4}, "Ga 4s": {"electrons_per_atom": 0.9, "centre_eV": -7.83, "lower_mark_eV": -15.1, "upper_mark_eV": -6.0}, "Ga 4p": {"electrons_per_atom": 1.6, "centre_eV": null, "lower_mark_eV": null, "upper_mark_eV": -3.0}, "Br 4p": {"electrons_per_atom": 5.3, "centre_eV": -1.86, "lower_mark_eV": -4.1, "upper_mark_eV": -0.5}}, "shares_within_0.3_eV_of_the_valence_band_top_percent": {"Br 4p": 70, "Tl 6s": 24, "Tl 6p": 5, "the rest": 1}, "shares_within_0.3_eV_of_the_conduction_band_bottom_percent": {"Tl 6p": 34, "Ga 4s": 28, "Br 4p": 25, "Tl 6s": 2, "Ga 4p": 1, "the rest": 11}, "shares_of_the_highest_filled_state_percent": {"Br 4p": 69, "Tl 6s": 26, "Tl 6p": 4, "the rest": 1}, "shares_of_the_lowest_empty_state_percent": {"Tl 6p": 39, "Ga 4s": 27, "Br 4p": 21, "Tl 6s": 1, "the rest": 11}}, "ground_state": {"method": "r²SCAN+rVV10", "program": "our DFT code", "energy_above_hull_meV_per_atom": 54, "magnetic_order": "none"}, "notes_on_the_results": {"notes": ["Part of Tl 6p lies far down, among the s bands, which pull its lower mark down to −13.9 eV, and can pull its centre too, which comes out at −3.51 eV, so neither is given as a value.", "Part of Ga 4p lies far down, among the s bands, which pull its lower mark down to −14.8 eV, and can pull its centre too, which comes out at −6.63 eV, so neither is given as a value.", "The remaining notes are on the crystal's structure and ground state.", "The crystal's relaxation moved far from the starting structure.", "The crystal's strongest bonds, judged by their lengths, formed chains before its relaxation, and now form a three-dimensional network."]}, "run_times": {"this_property": ["Our DFT code, r²SCAN+rVV10 single point with density of states (20 atoms, 36 k-points, 252-point k-mesh for the density of states): 2.1 min on 16 vCPUs (Intel Xeon)."]}}